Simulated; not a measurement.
{"formula": "CaTa4O11", "space_group": "P6_322", "property": "the gap in a hybrid made for molecules, with unscreened exchange at long range", "method": {"name": "a long-range corrected hybrid, starting from the crystal as relaxed in r²SCAN", "program": "dft", "settings": {"hybrid": "LC-wPBE"}, "run_in": "LC-ωPBE", "as_run": ["The DFT code calculated the crystal as relaxed in r²SCAN, with no atom moved, in LC-ωPBE, which has no exact exchange at short range and 100% at long range, on PBE."], "in_general": "CAM-B3LYP (Yanai et al., 2004) and LC-ωPBE (Vydrov and Scuseria, 2006) lack a crystal's screening. Spin–orbit coupling and zero-point motion are left out. Allowing for those, in our tests CAM-B3LYP's gaps were 1 to 3 eV too wide in semiconductors and main-group oxides, and LC-ωPBE's 4 to 5, reaching 5 and 7 with partly filled d shells. CAM-B3LYP was within about 1 eV in alkali halides and alkaline-earth fluorides. The DFT code gives the levels and the moments. Our own scripts find the band edges, taking levels between the k-mesh's points from a like hybrid of shorter range."}, "notes": ["The DFT code calculated the crystal as relaxed in r²SCAN, with no atom moved, in LC-ωPBE, which has no exact exchange at short range and 100% at long range, on PBE."], "structure": {"cell": {"a": 6.222, "c": 12.287}, "sites": [["Ca", "2c", "1/3", "2/3", 0.25], ["Ta", "2d", "1/3", "2/3", 0.75], ["Ta", "6g", 0.6414, 0, 0], ["O", "4f", "1/3", "2/3", 0.034], ["O", "6g", 0.2457, 0, 0], ["O", "12i", 0.0545, 0.4343, 0.6557]], "relaxed_in": "r²SCAN", "starting_structure": "a measured one from the Crystallography Open Database"}, "values": {"band_gap_by_LC-ωPBE_in_eV": 10.62}, "notes_on_the_results": {"notes": ["Band gap (LC-ωPBE): 10.62 eV, indirect, from A to a point near k = (0.32, 0.32, 0.2). The least direct gap is 10.70 eV, at a point near k = (0, 0, 0.25). r²SCAN's own gap is 4.09 eV, and its least direct gap is 4.15 eV. Here k is in the reciprocal axes of the conventional cell."]}, "run_times": {"this_calculation": ["LC-ωPBE single point (32 atoms, 18 k-points): 67 s on 16 vCPUs (AMD EPYC).", "The DFT code, double-range-separated hybrid single point with band energies (32 atoms, 18 k-points, bands at 4 k-points): 92 s on 16 vCPUs (AMD EPYC).", "Together these used 42 vCPU-minutes."]}}